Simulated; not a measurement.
{"formula": "RbLi2AsSe4", "space_group": "I-42m", "property": "Bader charges", "method": {"name": "r²SCAN+rVV10, with Bader's analysis of the density", "program": "our DFT code", "known_error": "In our tests on over 100 crystals, our DFT code's and VASP's mean charges of an element differed by 0.01 e in the median, and by about 0.3 e at most, in perchlorates, where our DFT code's match a calculation with all the electrons."}, "notes": ["A Bader charge is not an oxidation state: in a salt it's usually smaller, and in an alloy it also counts how the atoms share the space.", "Our own script averages the atoms' charges, and gives any maximum of the density on a bond between two like atoms of a non-metal or metalloid to those atoms.", "The remaining notes are on the crystal's structure and ground state.", "The gap in r²SCAN+rVV10 is typically 20 to 30% too narrow, by our tests."], "values": {"mean_charges_e": {"Rb": 0.78, "Li": 0.9, "As": 0.69, "Se": -0.82}, "mean_basin_volumes_Å3": {"Rb": 25.7, "Li": 4.4, "As": 17.3, "Se": 39.8}}, "structure": {"cell": {"a": 6.991, "c": 8.627}, "sites": [["Rb", "2a", 0, 0, 0], ["Li", "4d", 0, 0.5, 0.25], ["As", "2b", 0, 0, 0.5], ["Se", "8i", 0.1923, 0.1923, 0.3449]], "relaxed_in": "r²SCAN+rVV10", "starting_structure": "a calculated one from the Alexandria database"}, "ground_state": {"method": "r²SCAN+rVV10", "program": "our DFT code", "energy_above_hull_meV_per_atom": 9, "magnetic_order": "none"}, "run_times": {"this_property": ["Our DFT code, r²SCAN+rVV10 single point with Bader charges (8 atoms, 192 k-points): 25 s on 4 vCPUs (Intel Xeon)."]}}